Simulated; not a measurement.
{"formula": "PbNiF6", "space_group": "R-3", "property": "surface energy and band edges", "of": {"face": "(1 0 -1 1)", "termination": "half a plane of Ni, with F at 0.41 Å beneath it as cut"}, "method": {"name": "r²SCAN+U (U = 2.4 eV on Ni) on a slab, with HSE06 for the band edges that are marked so", "program": "dft", "known_error": "Magnets with a gap are untested, and on ten faces of other crystals ionisation energies were on average 0.8 eV too low in r²SCAN and 0.4 eV off in HSE06, and up to 1.7 and 1.1 too low. No slab in those tests had a U."}, "notes": ["The slab was started in the crystal's magnetic order, and no other was tried at the face.", "The moments are sizes, for each element's outermost atoms, however deep those lie. Each is within a sphere whose radius is about 0.4 of its atom's shortest bond, so a change in that bond at the face changes the value by that alone.", "The cut leaves half of one plane on each side, and a face that ends in a whole plane can have very different values.", "The cut breaks 11.8 Ni–F (1.99 Å) bonds per nm², for the two new faces together.", "With a U, the d or f electrons at a face may have several states, and no other was sought.", "The slab is bare and stoichiometric. A learned potential (PET-OMat) chose its cut and starting positions, from which r²SCAN+U relaxed it, with its middle held. A reconstruction may have been missed.", "The remaining notes are on the crystal's structure and ground state.", "In our tests on five chlorides and bromides, the gap in r²SCAN with a U was up to 1.5 eV too narrow. We have tested no fluoride, whose gap may be several eV too narrow.", "r²SCAN+U can choose the wrong magnetic order, or give one to a crystal that really has none."], "caution": "Some of these results are doubtful; see the notes after them.", "values": {"surface_energy_J_per_m2": 0.7, "ionisation_energy_eV": 10.06, "electron_affinity_eV": 7.77, "ionisation_energy_hse06_eV": 10.66, "electron_affinity_hse06_eV": 7.53, "gap_at_face_eV": 2.29, "tensile_surface_stress_averaged_over_directions_N_per_m": -0.2, "outer_atoms_move_out_from_slab_middle_A": {"Ni": -1.94}, "moment_within_spheres_of_topmost_atoms_μB": {"Ni": 1.7}, "their_moment_within_spheres_in_the_crystal_μB": {"Ni": 1.75}}, "structure": {"cell": {"a": 5.115, "c": 14.218}, "sites": [["Pb", "3a", 0, 0, 0], ["Ni", "3b", 0, 0, 0.5], ["F", "18f", 0.0096, 0.3573, 0.2485]], "relaxed_in": "r²SCAN+U (U = 2.4 eV on Ni)", "starting_structure": "a measured one from the Crystallography Open Database", "slab": {"atoms": 160, "thickness_A": 21.1, "surface_cell": {"a": 10.23, "b": 11.17, "gamma": 117.3}}}, "ground_state": {"method": "r²SCAN+U", "program": "dft", "energy_above_hull_meV_per_atom": 0, "magnetic_order": "antiferromagnetic"}, "notes_on_the_results": {"notes": ["Relaxing forms new Ni–F bonds of 1.95 Å in place of severed ones.", "It moves Ni atoms by up to 2.1 Å, so the values are of a face that has rearranged, and may no longer end as it was cut.", "The values leave out spin–orbit coupling, which takes the crystal's gap from 2.29 to 2.29 eV, and can move both band edges."]}, "run_times": {"this_property": ["The learned potential PET-OMat, first guess at the structure, which DFT may not use (16 atoms): 15 s on 4 vCPUs (Intel Xeon).", "The learned potential PET-OMat, screening and relaxations of candidate slabs, 3 runs (at most 96 atoms): from 2.2 min (1 face) to 10 min (14 faces) on 16 vCPUs (AMD EPYC), summing to 15 min.", "r²SCAN+U relaxation in a fixed cell (32 atoms, 12 k-points, spin-polarised, cell with vacuum, 5 steps): 2.2 min on 4 vCPUs (Intel Xeon 6975P-C).", "r²SCAN+U relaxation in a fixed cell, 4 runs (spin-polarised, cell with vacuum): from 2.1 min (48 atoms, 12 k-points, 7 steps) to 3.6 min (96 atoms, 4 k-points, 7 steps) on 16 vCPUs, summing to 11 min.", "r²SCAN+U relaxation in a fixed cell (48 atoms, 8 k-points, spin-polarised, cell with vacuum, 6 steps): 6 s on one H100 GPU.", "r²SCAN+U single point, 4 runs (spin-polarised): from 22 s (16 atoms, 72 k-points) to 2.6 min (48 atoms, 12 k-points, cell with vacuum) on 4 vCPUs (Intel Xeon), summing to 4.7 min.", "r²SCAN+U single point, 8 runs (spin-polarised): from 16 s (32 atoms, 24 k-points) to 6.1 min (160 atoms, 4 k-points, cell with vacuum) on 16 vCPUs (Intel Xeon), summing to 16 min.", "r²SCAN+U single point with band energies, 3 runs (spin-polarised, cell with vacuum): from 3.1 min (48 atoms, 16 k-points, bands at 38 k-points) to 12 min (160 atoms, 4 k-points, bands at 14 k-points) on 16 vCPUs (Intel Xeon), summing to 20 min.", "r²SCAN+U single point with band energies (16 atoms, 32 k-points, bands at 1 k-point, spin-polarised): 25 s on 4 vCPUs (Intel Xeon).", "HSE06 single point (16 atoms, 32 k-points, spin-polarised): 30 s on 16 vCPUs (AMD EPYC).", "HSE06 single point, 3 runs (spin-polarised, cell with vacuum): from 2.9 min (32 atoms, 9 k-points) to 15 min (96 atoms, 4 k-points) on 16 vCPUs (Intel Xeon), summing to 21 min.", "Together these used 23 vCPU-hours and 6 s of an H100.", "These runs were for 3 cuts of its faces together."]}}